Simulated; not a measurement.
{"title": "The binding of Al–N pairs in Ir", "host": {"structure": "face-centred cubic", "space_group": "Fm-3m (225)", "sites_in_the_supercell": 108, "its_shortest_side_Å": 11.6}, "method": "Plane-wave PAW DFT in VASP 6.6.1, at 0 K and with no zero-point energy, in one periodic supercell of the ideal crystal. The learned potential PET-MAD proposed starts, and r²SCAN relaxed them. PBEsol and RPBE are single points on those structures, scaled to each one's own volume, and might themselves prefer others. All three share r²SCAN's corrections for a denser k-mesh and for elastic images. Relaxations were at a fixed lattice, at 420 eV on a 2×2×2 shifted mesh. The pairs' began shaken, and any symmetry that they nearly ended with was then made exact. The guests' values are from final single points at 500 eV, on a 4×4×4 shifted mesh, with Gaussian smearing of 0.2 eV extrapolated to none. The denser mesh is 6×6×6 shifted, with r²SCAN's density held, so VASP warns of its stress and forces, which aren't used. The potential relaxed 35 placings of the pair, and r²SCAN 3 of those: the nearest few, and the potential's lowest. So a lower form, or a bound one further apart, can have been missed. Sites are compared without the correction for images, with a replaced atom going to the bulk. No run with a guest had spin.", "definitions": "A binding energy is the total energy of the two lone guests' cells, less that of the pair's cell and the perfect one, so it's positive where they attract. It's corrected for each cell's elastic energy with its periodic images, by point dipoles in an anisotropic continuum, from r²SCAN's stresses and stiffness in all three methods. Each guest is on the site that r²SCAN found lowest for it alone, of those listed as tried, and may shift in a pair. Only the lowest place of each sort is given, and another, such as a second kind of void, can lie within 0.03 eV. The host lacks only the atoms that the guests replace. No further vacancy, antisite or third guest takes part, and nothing precipitates, though any of those may lie far lower. Spins are collinear, with no spin–orbit coupling. A relaxation volume is that by which the free crystal would swell, and a moment is that in the atom's own sphere. A guest's neighbours are the host's atoms up to 0.35 Å beyond its nearest. A lone guest's offset of under 0.1 Å from its site may only be left from a shaken start.", "lab_check": "Pairs of a substitutional and an interstitial guest missed our mark against measurements. For O with Ti, V and Ta in Nb, r²SCAN binds too weakly by 0.19, 0.14 and 0.24 eV (27, 25 and 80%), so its mean error is 37% of their mean binding, where the mark was 30%. The signs and the order are right. Those measurements (Lauf and Altstetter, Acta Metall. 27, 1979) rest on a model of trapping in alloys of a few per cent. No other host, and no interstitial but O, was checked.", "known_errors": "The cell's size is probably the largest error. Going from 108 to 256 atoms moved r²SCAN's binding energy of the closest pair by 0.004 eV (2%) for Al–Al in Cu and 0.005 (10%) for Cu–Cu in Al, but by 0.08 (48%) for Ti–O in Al, whose greatest fell by 0.06 (60%). So one of under about 0.1 eV may be the cell's, even where the methods agree. Relaxing at the coarser settings can leave 0.02 eV, which is 20% of a weak binding of 0.1 eV. In five cases, denser meshes moved r²SCAN's by up to 0.024 eV (at most 14% of a case's largest), and the other two methods', with the shared correction, by up to 0.04 (at most 42%). In two, a higher cutoff with harder datasets moved them by up to 0.008 eV (5%). Those tests moved a lone guest's relaxation volume by up to 1.3 Å³ (20%). A harder search with the same potential, from another seed, found no lower pair in 6 of 6 cases. All these tests were in Al or Cu, but for one of the self-consistent mesh in Mo. Halving the smearing moves a binding energy by 0.005 eV on average (5% of a weak one), and by up to 0.025. No second code has repeated these values.", "host's_volume_per_atom_Å³": {"r²SCAN": 14.3, "PBEsol": 14.09, "RPBE": 14.69}, "lone_guests_in_r²SCAN": {"Al": {"site": "in place of Ir", "neighbours_Å": "12 Ir at 2.71", "off_its_site_Å": 0.0, "Bader_charge": 2.24, "relaxation_volume_Å³": -0.8, "principal_elastic_dipoles_eV": [-2.0, -2.0, -2.0]}, "N": {"site": "between the sites", "other_sites_tried_eV_above_it": {"off-centre in a vacancy of Ir": 0.85}, "neighbours_Å": "4 Ir at 1.91", "Bader_charge": -0.85, "relaxation_volume_Å³": 10.7, "principal_elastic_dipoles_eV": [25.2, 25.2, 25.2]}}, "pairs": [{"distance_Å": 1.79, "binding_energy_eV": {"r²SCAN": 0.527, "PBEsol": 0.503, "RPBE": 0.468}, "of_which_the_corrections_eV": {"for_images": -0.017, "to_the_densest_mesh": 0.009}, "r²SCAN": {"shared_neighbours": 0, "change_in_relaxation_volume_Å³": -1.8, "host's_largest_move_Å": 0.19, "Al": {"neighbours_Å": "3 Ir at 2.50, 6 Ir at 2.75", "off_its_site_Å": 0.33, "Bader_charge": 2.29}, "N": {"neighbours_Å": "3 Ir at 1.93", "Bader_charge": -1.16}}}, {"distance_Å": 3.24, "binding_energy_eV": {"r²SCAN": -0.009, "PBEsol": 0.001, "RPBE": 0.0}, "of_which_the_corrections_eV": {"for_images": -0.005, "to_the_densest_mesh": 0.014}, "r²SCAN": {"shared_neighbours": 2, "change_in_relaxation_volume_Å³": 0.1, "host's_largest_move_Å": 0.25, "Al": {"neighbours_Å": "2 Ir at 2.69, 1 Ir at 2.70, 2 Ir at 2.71, 2 Ir at 2.73, 3 Ir at 2.74, 2 Ir at 2.75", "off_its_site_Å": 0.03, "Bader_charge": 2.22}, "N": {"neighbours_Å": "2 Ir at 1.90, 2 Ir at 1.91", "Bader_charge": -0.86}}}, {"distance_Å": 4.22, "binding_energy_eV": {"r²SCAN": 0.087, "PBEsol": 0.086, "RPBE": 0.076}, "of_which_the_corrections_eV": {"for_images": -0.008, "to_the_densest_mesh": 0.003}, "r²SCAN": {"shared_neighbours": 1, "change_in_relaxation_volume_Å³": -0.3, "host's_largest_move_Å": 0.3, "Al": {"neighbours_Å": "1 Ir at 2.55, 1 Ir at 2.63, 2 Ir at 2.68, 2 Ir at 2.69, 2 Ir at 2.72, 2 Ir at 2.75, 2 Ir at 2.81", "off_its_site_Å": 0.08, "Bader_charge": 2.24}, "N": {"neighbours_Å": "2 Ir at 1.91, 2 Ir at 1.92", "Bader_charge": -0.85}}}], "greatest_binding_energy_of_these_eV": {"r²SCAN": 0.527, "PBEsol": 0.503, "RPBE": 0.468}, "the_methods'_agreement": {"the_closest_form": "attracts in r²SCAN, PBEsol and RPBE", "each_method's_lowest_form": "attracts in r²SCAN, PBEsol and RPBE", "methods_that_prefer_another_form_than_r²SCAN's_by_over_0.02_eV": "none"}, "pairing_constant": {"about": "The number of pairs over the product of the lone guests' numbers, all three counted per host atom, in a dilute solution at equilibrium. It's summed over the listed forms that bind, each by its number of orientations, and has no vibrational or magnetic entropy, so it's good only to an order of magnitude at best. It's less sure where a lone guest rattles on its site, as F does in Cu, whose 24 orientations could as well count as one. The guests may not move fast enough to reach it.", "log10_at_100_°C": {"r²SCAN": 7.7, "PBEsol": 7.4, "RPBE": 6.9}, "log10_at_400_°C": {"r²SCAN": 4.5, "PBEsol": 4.4, "RPBE": 4.1}}, "atoms_near_r²SCAN's_lowest_pair_Å": "Al 0.00 0.00 0.00; N 1.04 1.04 1.04; Ir 0.07 2.22 2.22; Ir 2.22 2.22 0.07; Ir 2.22 0.07 2.22; Ir -1.76 -1.76 0.19; Ir -1.76 0.19 -1.76; Ir 0.19 -1.76 -1.76; Ir -1.75 2.11 0.19; Ir -1.75 0.19 2.11; Ir 0.19 -1.75 2.11; Ir 0.19 2.11 -1.75; Ir 2.11 -1.75 0.19; Ir 2.11 0.19 -1.75; Ir 0.18 4.05 0.18; Ir 0.18 0.18 4.05; Ir 4.05 0.18 0.18; Ir 4.05 2.12 2.12; Ir 2.12 4.05 2.12; Ir 2.12 2.12 4.05", "doubts": ["Some of these results are doubtful; see the notes after them."], "notes_on_the_results": {"doubts": ["r²SCAN's binding energy is still +0.09 eV in the farthest form, so further shells, and the guests' periodic images, may matter too."]}, "run_times": ["a reference's energy against its size, by r²SCAN in VASP (1 atoms): 72 s on 32 vCPUs (AMD EPYC).", "a reference's energy against its size, by PBEsol in VASP (1 atoms): 39 s on 32 vCPUs (AMD EPYC).", "a reference's energy against its size, by RPBE in VASP (1 atoms): 39 s on 32 vCPUs (AMD EPYC).", "a relaxation by r²SCAN at the quick settings, in VASP, 10 runs (108 to 109 atoms): 676 to 2,858 s each on 32 vCPUs (AMD EPYC, Intel Xeon).", "the strained host, for its stiffness, by r²SCAN in VASP, 6 runs (1 atoms): 313 to 358 s each on 32 vCPUs (AMD EPYC, Intel Xeon).", "tests of the perfect cell for a distortion and a moment, by r²SCAN in VASP (108 atoms): 4,508 s on 32 vCPUs (AMD EPYC).", "a single point by r²SCAN at the final settings, and on a denser mesh with its density held, in VASP, 7 runs (108 to 109 atoms): 1,777 to 13,466 s each on 32 vCPUs (AMD EPYC, Intel Xeon).", "a search with the learned potential PET-MAD, 6 runs: 48 to 162 s each on 8 vCPUs (AMD EPYC, Intel Xeon).", "a single point by PBEsol at the final settings, in VASP, 6 runs (108 to 109 atoms): 328 to 2,825 s each on 32 vCPUs (AMD EPYC, Intel Xeon).", "a single point by RPBE at the final settings, in VASP, 6 runs (108 to 109 atoms): 547 to 3,369 s each on 32 vCPUs (AMD EPYC, Intel Xeon)."]}